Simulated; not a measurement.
{"formula": "Mn3Fe5", "space_group": "Pmm2", "property": "electric field gradients and quadrupole couplings", "method": {"name": "r²SCAN", "program": "dft", "known_error": "In our tests on 74 crystals, none a known magnet or with a U, 83 quadrupole couplings lay typically 10% from the measured ones, but small ones can be far off, and in four salts with nearly degenerate d orbitals Fe's Mössbauer splittings were mostly 1.6 to 3 times too large."}, "notes": ["The gradients are for atoms at rest. Vzz is the tensor's principal value of largest size. A coupling is the size of eQVzz/h, for the isotope's tabulated quadrupole moment Q (Stone, IAEA, INDC(NDS)-0833, 2021). A site's number counts its element's sites in the structure's order.", "The gradients are those of the magnetic state, whose order, uneven filling of the orbitals or slight distortion can give a site a gradient or an asymmetry that the structure's symmetry forbids. Where it makes a site's atoms differ, the largest is given. An NQR line leaves out the hyperfine field of that order, which would split it.", "The remaining notes are on the crystal's structure and ground state.", "r²SCAN puts the magnetic metals Cr, Fe and Co too low in energy beside many of their compounds, so one that has been made can seem unstable, most of all where that element is among its competing phases.", "r²SCAN can give a metal moments that are too large, or that the real one lacks, and can choose the wrong order.", "r²SCAN's large moments on Mn made several metals' volumes over 5% too large in our tests."], "caution": "Some of these results are doubtful; see the notes after them.", "values": {"sites": {"Mn1": {"Vzz_1e21_V_per_m2": 1.5, "asymmetry": 0.99, "isotope": "55Mn", "quadrupole_coupling_size_MHz": 12.0, "highest_NQR_line_MHz": 3.18}, "Mn2": {"Vzz_1e21_V_per_m2": -0.9, "asymmetry": 0.55, "Vzz_axis": "along c", "isotope": "55Mn", "quadrupole_coupling_size_MHz": 7.14, "highest_NQR_line_MHz": 2.03}, "Mn3": {"Vzz_1e21_V_per_m2": -1.25, "asymmetry": 0.71, "Vzz_axis": "along c", "isotope": "55Mn", "quadrupole_coupling_size_MHz": 9.98, "highest_NQR_line_MHz": 2.77}, "Fe1": {"Vzz_1e21_V_per_m2": -1.95, "asymmetry": 0.3}, "Fe2": {"Vzz_1e21_V_per_m2": -0.91, "asymmetry": 0.41}, "Fe3": {"Vzz_1e21_V_per_m2": 1.06, "asymmetry": 0.18}, "Fe4": {"Vzz_1e21_V_per_m2": -3.47, "asymmetry": 0.75}, "Fe5": {"Vzz_1e21_V_per_m2": 1.76, "asymmetry": 0.3}}}, "structure": {"cell": {"a": 2.932, "b": 4.103, "c": 8.209}, "sites": [["Mn", "1a", 0, 0, 0], ["Mn", "1b", 0, 0.5, 0.2586], ["Mn", "1c", 0.5, 0, 0.2472], ["Fe", "1a", 0, 0, 0.5087], ["Fe", "1b", 0, 0.5, 0.7579], ["Fe", "1c", 0.5, 0, 0.7459], ["Fe", "1d", 0.5, 0.5, 0.5105], ["Fe", "1d", 0.5, 0.5, 0.9948]], "relaxed_in": "r²SCAN", "starting_structure": "a calculated one from the Alexandria database"}, "ground_state": {"method": "r²SCAN", "program": "dft", "energy_above_hull_meV_per_atom": 64, "magnetic_order": "antiferromagnetic"}, "notes_on_the_results": {"notes": ["By Löwdin's projections, Mn1's d orbitals hold 5.81 electrons, and dxy + dx²−y² − (dxz + dyz)/2 − dz² is +0.03, with z along the axis of Vzz; Mn2's d orbitals hold 5.69 electrons, and dxy + dx²−y² − (dxz + dyz)/2 − dz² is −0.01, with z along the axis of Vzz; Mn3's d orbitals hold 5.69 electrons, and dxy + dx²−y² − (dxz + dyz)/2 − dz² is −0.05, with z along the axis of Vzz. These counts move charge from anions to cations, so they compare only between sites with like neighbours, and to about 0.03 electron. A positive imbalance makes Vzz more positive, but uneven p orbitals, which aren't counted, often outweigh it.", "At Fe1, Fe2, Fe3, Fe4 and Fe5, a coarser mesh of k-points may change the gradient by up to a quarter, or by 0.04 × 10²¹ V/m² where it is small.", "Where the asymmetry is near 1, Vzz's sign and axis say little.", "The remaining notes are on the crystal's structure and ground state.", "The crystal's relaxation moved far from the starting structure."]}, "run_times": {"this_property": ["r²SCAN single point with electric field gradients, 2 runs (16 atoms, spin-polarised): 81 s (432 k-points) and 2.1 min (936 k-points) on 16 vCPUs (AMD EPYC).", "r²SCAN single point (16 atoms, 416 k-points, spin-polarised): 1.8 min on 16 vCPUs (AMD EPYC).", "Together these used 83 vCPU-minutes."]}}